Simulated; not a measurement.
{"formula": "TiSi", "space_group": "Pnma", "property": "Seebeck coefficient against doping and temperature", "of": {"carriers": "holes"}, "method": {"name": "Boltzmann equation at a constant relaxation time, on HSE06's bands with spin–orbit coupling, as our own script fitted them to its levels and r²SCAN's", "program": "The DFT code and BoltzTraP2 26.3.1", "known_error": "In our tests on five undoped semimetals at 300 K, it had the wrong sign in two, and missed the measured coefficients by 8 to 79 μV/K, while it gave another, Fe₂VAl, a false gap of about 1 eV. Our only test on a doped crystal whose bands overlap by over 0.1 eV in r²SCAN was Cu₃SbSe₄, which is really a semiconductor, and there it missed measured coefficients by up to 370 μV/K."}, "notes": ["BoltzTraP2 interpolated the bands from 845 k-points that symmetry leaves distinct, and misses further points near the edges by about 9 meV.", "Each mass is that of one parabolic band with as many holes and the same conductivity or Seebeck coefficient. Those are of the holes alone, and count the undoped crystal's own among them.", "The values without an axis are for grains of all orientations side by side.", "While one sign of carrier conducts, the coefficient depends on how the relaxation time changes with energy, and not on its length. The second set of values has scattering in proportion to the density of states, which in doped crystals missed measurements by more, nearly always falling short, and sometimes had the wrong sign. Among undoped semimetals it had the measured sign in CoSi, NbP, NbAs and TaAs, but on r²SCAN's bands not in Fe₂VAl.", "Doping only moves the Fermi level in the static crystal's bands, which is crude at 10²¹ per cm³. Phonon drag and polarons are left out, and whether the crystal can be so doped or so heated isn't calculated."], "caution": "Some of these results are doubtful; see the notes after them.", "values": {"net_doping_per_cm3": [1e+18, 1e+19, 1e+20, 1e+21], "seebeck_coefficient_microvolt_per_K": {"300 K": [-12, -12, -11, 5], "600 K": [-18, -18, -16, 10], "900 K": [-18, -18, -15, 9]}, "seebeck_coefficient_with_scattering_by_density_of_states_microvolt_per_K": {"300 K": [-8, -8, -8, -3], "600 K": [-12, -12, -12, -7], "900 K": [-15, -15, -15, -11]}, "seebeck_coefficient_by_axis_microvolt_per_K": {"a": {"300 K": [-11, -11, -10, 3], "600 K": [-16, -16, -14, 7], "900 K": [-16, -16, -14, 6]}, "b": {"300 K": [-6, -6, -5, 12], "600 K": [-3, -3, -1, 23], "900 K": [3, 4, 6, 28]}, "c": {"300 K": [-20, -19, -18, 0], "600 K": [-35, -35, -32, -2], "900 K": [-40, -40, -38, -9]}}, "conductivity_over_relaxation_time_1e18_per_ohm_m_s": {"300 K": [120, 120, 120, 120], "600 K": [130, 130, 130, 130], "900 K": [150, 150, 150, 150]}, "conductivity_over_relaxation_time_by_axis_1e18_per_ohm_m_s": {"a": {"300 K": [120, 120, 120, 120], "600 K": [130, 130, 130, 130], "900 K": [140, 140, 140, 140]}, "b": {"300 K": [130, 130, 130, 130], "600 K": [140, 140, 140, 140], "900 K": [150, 150, 150, 160]}, "c": {"300 K": [120, 120, 120, 110], "600 K": [130, 130, 130, 120], "900 K": [150, 150, 150, 140]}}, "undoped_seebeck_coefficient_microvolt_per_K": {"300 K": -12, "600 K": -18, "900 K": -18}, "undoped_seebeck_coefficient_with_scattering_by_density_of_states_microvolt_per_K": {"300 K": -8, "600 K": -12, "900 K": -15}, "undoped_seebeck_coefficient_by_axis_microvolt_per_K": {"a": {"300 K": -11, "600 K": -16, "900 K": -16}, "b": {"300 K": -6, "600 K": -3, "900 K": 3}, "c": {"300 K": -20, "600 K": -35, "900 K": -40}}, "undoped_conductivity_over_relaxation_time_1e18_per_ohm_m_s": {"300 K": 120, "600 K": 130, "900 K": 150}, "undoped_conductivity_over_relaxation_time_by_axis_1e18_per_ohm_m_s": {"a": {"300 K": 120, "600 K": 130, "900 K": 140}, "b": {"300 K": 130, "600 K": 140, "900 K": 150}, "c": {"300 K": 120, "600 K": 130, "900 K": 150}}, "undoped_carriers_of_each_sign_per_cm3": {"300 K": 5.4e+20, "600 K": 6.7e+20, "900 K": 8.7e+20}, "fermi_level_below_the_valence_band_top_eV": {"300 K": [0.18, 0.18, 0.19, 0.27], "600 K": [0.18, 0.18, 0.19, 0.26], "900 K": [0.18, 0.18, 0.19, 0.26]}, "conductivity_mass_in_electron_masses": {"300 K": [0.34, 0.34, 0.35, 0.38], "600 K": [0.37, 0.37, 0.37, 0.41], "900 K": [0.42, 0.42, 0.42, 0.45]}, "seebeck_mass_in_electron_masses": {"300 K": [1.5, 1.5, 1.5, 1.7], "600 K": [1.6, 1.6, 1.6, 1.7], "900 K": [1.7, 1.7, 1.7, 1.7]}, "highest_power_factor_over_relaxation_time_1e10_W_per_m_K2_s": {"300 K": 0.34, "600 K": 1.4, "900 K": 1.2}, "doping_at_that_power_factor_per_cm3": {"300 K": 1e+21, "600 K": 1e+21, "900 K": 1e+21}, "seebeck_coefficient_at_that_power_factor_microvolt_per_K": {"300 K": 5, "600 K": 10, "900 K": 9}, "overlap_of_these_bands_eV": 0.39}, "structure": {"cell": {"a": 6.513, "b": 3.628, "c": 4.99}, "sites": [["Ti", "4c", 0.1759, 0.25, 0.1282], ["Si", "4c", 0.044, 0.25, 0.6449]], "relaxed_in": "r²SCAN", "starting_structure": "a calculated one from the Materials Project"}, "ground_state": {"method": "r²SCAN", "program": "dft", "energy_above_hull_meV_per_atom": 0, "magnetic_order": "none"}, "notes_on_the_results": {"notes": ["The bands are r²SCAN's, corrected by a fit to HSE06's own levels at 91 k-points. Near the edges the fit misses a point that is left out of it by about 26 meV, on average.", "The bands have an overlap of 0.39 eV, against an overlap of 0.36 eV in r²SCAN with spin–orbit coupling. A narrow gap or an overlap can change much with the method, and these results with it.", "Within 0.3 eV of their top, the valence bands have maxima at a point near k = (0, 0.16, 0.46) (2 valleys), at a point near k = (0, 0.16, 0.5) (2 valleys, 0.02 eV lower) and at a point near k = (0.23, 0, 0) (2 valleys, 0.13 eV lower). Here k is in the reciprocal axes of the conventional cell. Near the valence band's top the fit misses one of HSE06's own levels by 27 meV, so a valley there may be only the fit's, and the holes' masses and coefficients may be well off. Valleys with a barrier of under 15 meV between them count as one.", "If the real crystal has a gap, even HSE06 may leave it too narrow or closed, since the structure was relaxed without one, which can move the bonds that set it.", "The undoped crystal's own electrons and holes change the coefficient by 10 μV/K or more up to 10²¹ per cm³ at 300 K, up to 10²¹ at 600 K and up to 10²¹ at 900 K, and the second set's often at heavier doping and lower temperature too. Those values, of which some even have their sign reversed, hang on the overlap, and on giving electrons and holes the same relaxation time.", "The undoped values hang on the overlap, and the coefficient above all on the assumption that electrons and holes have the same relaxation time.", "The highest power factor is sought among the dopings of 10¹⁷ to 10²¹ per cm³ that give the coefficient the carriers' own sign, and leave the Fermi level within 0.5 eV of the overlap. At 300, 600 and 900 K it is still rising at one of those limits. At 300, 600 and 900 K its coefficient is under 100 μV/K in size, so the carriers' own conduction of heat would leave a poor thermoelectric."]}, "run_times": {"this_property": ["r²SCAN+SOC single point with band energies, 11 runs (8 atoms, 450 k-points): from 23 s (bands at 22 k-points) to 79 s (bands at 142 k-points) on 16 vCPUs, summing to 7.9 min.", "Gaussian-process model of a hybrid's correction to the bands, 5 runs: 3 to 5 s each on 4 vCPUs, summing to 18 s.", "HSE06+SOC single point with band energies, 4 runs (8 atoms, 64 k-points, light settings): from 4.8 min to 12 min (both of those: bands at 16 k-points) on 16 vCPUs, summing to 35 min.", "BoltzTraP2, band interpolation and Boltzmann transport (8 atoms, 10 bands, 845 irreducible k-points): 45 s on 4 vCPUs (AMD EPYC).", "BoltzTraP2, band interpolation and search for valleys (8 atoms, 10 bands, 845 irreducible k-points): 40 s on 4 vCPUs (AMD EPYC).", "Together these used 12 vCPU-hours."]}}